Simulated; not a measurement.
{"formula": "CaHAsO4·H2O", "space_group": "Pbcn", "property": "point defect", "of": {"defect": "Cl on O's site", "site": ["O", "8d", 0.1074, 0.0051, 0.6595]}, "method": {"name": "HSE06 supercell at one k-point, with the atoms held where r²SCAN+rVV10 left them after a search in PBEsol, and corrected for its size", "program": "VASP 6.6.1, with our DFT code for the band gap and the permittivities, and pydefect 0.10.1 for the correction"}, "notes": ["Only the nearest neighbours are listed, so longer bonds may be left out.", "The remaining notes are on the crystal's structure and ground state.", "The gap in r²SCAN+rVV10 is typically 20 to 30% too narrow, by our tests."], "caution": "Some of these results are doubtful; see the notes after them.", "values": {"host_band_gap_eV": 6.28, "stable_charges": [1, -1], "transition_levels": [{"charges": "+1/-1", "above_valence_band_eV": 4.04, "below_conduction_band_eV": 2.24}]}, "structure": {"cell": {"a": 6.877, "b": 7.885, "c": 15.766}, "sites": [["Ca", "8d", 0.1238, 0.1844, 0.0459], ["H", "8d", 0.0841, 0.1254, 0.6498], ["H", "8d", 0.172, 0.0126, 0.2137], ["H", "8d", 0.1857, 0.236, 0.3118], ["As", "8d", 0.1258, 0.4393, 0.8875], ["O", "8d", 0.0438, 0.303, 0.577], ["O", "8d", 0.0448, 0.3677, 0.364], ["O", "8d", 0.1074, 0.0051, 0.6595], ["O", "8d", 0.2037, 0.0626, 0.465], ["O", "8d", 0.2181, 0.3533, 0.7943]], "relaxed_in": "r²SCAN+rVV10", "starting_structure": "a measured one from the Crystallography Open Database"}, "ground_state": {"method": "r²SCAN+rVV10", "program": "our DFT code", "energy_above_hull_meV_per_atom": 5, "magnetic_order": "none"}, "notes_on_the_results": {"notes": ["Charges from +1 to −1 were calculated, in a supercell of 160 atoms whose images lie 10.5 Å apart. There, at one mean-value k-point, away from Γ, VASP relaxed 13 defect structures with PBEsol, and then, with r²SCAN+rVV10, the best at each charge that the defect held. A relaxation stops, often at its first step in the second functional, once it is predicted to gain under 4 meV more in the first or 8 meV in the second, and that gain is counted. One that runs out of steps may have up to 50 meV left. The size correction (after Kumagai and Oba) uses a static permittivity of 6.5 to 8.1 by axis. Of three sites it is on the one that is lowest at a charge of +1, by 0.72 and 0.87 eV in PBEsol. Its other charges were started only there, and on another site its levels may differ. Of the five sites that O has, only three were calculated.", "VASP then ran HSE06 on three of the defect's structures and on the perfect cell, with the atoms held. Those are the states that were stable in r²SCAN or might become so, and the hybrid hasn't tested any other charge. The valence-band top is the perfect cell's highest level, moved by r²SCAN's step from its k-point to the true top, and the gap of 6.3 eV is HSE06's by our DFT code.", "As the Fermi level rises through the gap, the defect's charge goes from +1 to −1. (+1/−1) lies 4.04 eV above the valence-band top and 2.24 eV below the conduction-band bottom. It takes more than one electron at once (negative U), and there the charge 0 lies 0.82 eV higher.", "Counting from the valence-band top, the study from r²SCAN+rVV10's energies, in the same gap, has (+1/−1) at 3.88 eV.", "At a charge of +1, it has 2 H at 1.80 to 1.87 Å, where O had 2 H at 0.97 Å, and lies 0.4 Å off the site, and 2 H atoms have moved 0.9 to 1.1 Å away from the defect's site. At a charge of −1, it has 1 H at 1.65 Å, where O had 2 H at 0.97 Å (of which 1 H is now 2.46 Å away), and lies 0.7 Å off the site, and one O atom has moved 1.7 Å off its site.", "HSE06 often makes so wide a gap too narrow, by a few tenths of an eV or, in the widest, by over 2 eV, so levels may lie further from one edge or both than is given, and one just inside the true gap may be missed."], "on_the_method": {"known_error": "Twenty donors' levels were 0.13 eV from measured ones on average, but the eight deeper than 0.1 eV were 0.3 off and the worst 1.2."}}, "run_times": {"this_property": ["Our DFT code, r²SCAN single point, 2 runs (80 atoms): 17 s (12 k-points) and 28 s (48 k-points) on 16 vCPUs (AMD EPYC).", "Our DFT code, r²SCAN single point with band energies, 3 runs (80 atoms): from 13 s (30 k-points, bands at 4 k-points) to 34 s (12 k-points, bands at 22 k-points) on 16 vCPUs (AMD EPYC), summing to 66 s.", "Our DFT code, HSE06 single point with band energies (80 atoms, 8 k-points, bands at 1 k-point): 3.0 min on 32 vCPUs (AMD EPYC).", "Our DFT code, r²SCAN DFPT Γ-point phonons, permittivity and Born charges with their ground state (80 atoms, 12 k-points, further k-points of its own for the field's response): 3.4 min on 16 vCPUs (AMD EPYC).", "pydefect, finite-size charge corrections, 16 runs: 2 to 3 s each on 4 vCPUs, summing to 38 s.", "Its runs, timed or not, include those on the perfect crystal, and the semilocal search for the defect's structures."]}}